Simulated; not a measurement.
{"formula": "Sn4GeSe6", "space_group": "Cc", "property": "Bader charges", "method": {"name": "r²SCAN+rVV10, with Bader's analysis of the density", "program": "our DFT code", "known_error": "In our tests on over 100 crystals, our DFT code's and VASP's mean charges of an element differed by 0.01 e in the median, and by about 0.3 e at most, in perchlorates, where our DFT code's match a calculation with all the electrons."}, "notes": ["Sites are numbered by element in the order of the structure's list, and are given only where an element's atoms differ by 0.05 e or more.", "A Bader charge is not an oxidation state: in a salt it's usually smaller, and in an alloy it also counts how the atoms share the space.", "Our own script averages the atoms' charges, and gives any maximum of the density on a bond between two like atoms of a non-metal or metalloid to those atoms.", "The values leave out spin–orbit coupling."], "caution": "The crystal's structure or ground state is in some doubt; see the notes after the results.", "values": {"mean_charges_e": {"Sn": 0.9, "Ge": 1.01, "Se": -0.77}, "charges_of_unlike_sites_e": {"Sn1": 0.87, "Sn2": 0.91, "Sn3": 0.93, "Sn4": 0.91, "Se1": -0.87, "Se2": -0.73, "Se3": -0.86, "Se4": -0.7, "Se5": -0.72, "Se6": -0.74}, "mean_basin_volumes_Å3": {"Sn": 28.1, "Ge": 15.1, "Se": 34.5}}, "structure": {"cell": {"a": 17.235, "b": 7.024, "c": 13.089, "beta": 121.99}, "sites": [["Sn", "4a", 0, 0.0887, 0], ["Sn", "4a", 0.0021, 0.3666, 0.2712], ["Sn", "4a", 0.1756, 0.1656, 0.7965], ["Sn", "4a", 0.3183, 0.2919, 0.1978], ["Ge", "4a", 0.2515, 0.2339, 0.5793], ["Se", "4a", 0.0197, 0.2426, 0.8204], ["Se", "4a", 0.0912, 0.25, 0.5125], ["Se", "4a", 0.146, 0.2043, 0.2083], ["Se", "4a", 0.2843, 0.4983, 0.5037], ["Se", "4a", 0.3055, 0.0321, 0.0262], ["Se", "4a", 0.3461, 0.2341, 0.792]], "relaxed_in": "r²SCAN+rVV10", "starting_structure": "a calculated one from the Alexandria database"}, "ground_state": {"method": "r²SCAN+rVV10", "program": "our DFT code", "energy_above_hull_meV_per_atom": 110, "magnetic_order": "none"}, "notes_on_the_results": {"notes": ["The remaining notes are on the crystal's structure and ground state.", "The crystal's relaxation moved far from the starting structure.", "At its size, the gap in r²SCAN+rVV10 is typically 20 to 40% too narrow, by our tests, and can be under half the real one."]}, "run_times": {"this_property": ["Our DFT code, r²SCAN+rVV10 single point with Bader charges (22 atoms, 72 k-points): 49 s on 16 vCPUs (Intel Xeon)."]}}